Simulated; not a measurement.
{"formula": "Hf4AlC3", "space_group": "P6_3/mmc", "property": "electric field gradients and quadrupole couplings", "method": {"name": "r²SCAN", "program": "dft", "known_error": "In our tests on 74 crystals, 83 quadrupole couplings of various elements lay typically 10% from the measured ones, and within 25% four times in five, though small ones can be far off."}, "notes": ["The gradients are for atoms at rest. Vzz is the tensor's principal value of largest size. A coupling is the size of eQVzz/h, for the isotope's tabulated quadrupole moment Q (Stone, IAEA, INDC(NDS)-0833, 2021). A site's number counts its element's sites in the structure's order.", "Spin–orbit coupling is left out, which can move the gradients at and beside Hf. In our tests it moved some heavy elements' by next to nothing, and Bi's in Bi₂Se₃ by over half."], "values": {"sites": {"Hf1": {"Vzz_1e21_V_per_m2": 12.2, "asymmetry": 0.0, "isotope": "177Hf", "quadrupole_coupling_size_MHz": 992, "highest_NQR_line_MHz": 213}, "Hf2": {"Vzz_1e21_V_per_m2": 0.17, "asymmetry": 0.0, "isotope": "177Hf", "quadrupole_coupling_size_MHz": 14.1, "highest_NQR_line_MHz": 3.03}, "Al": {"Vzz_1e21_V_per_m2": -5.01, "asymmetry": 0.0, "Vzz_axis": "along c", "isotope": "27Al", "quadrupole_coupling_size_MHz": 17.8, "highest_NQR_line_MHz": 5.33}, "C1": {"Vzz_1e21_V_per_m2": 0.59, "asymmetry": 0.0}, "C2": {"Vzz_1e21_V_per_m2": 0.52, "asymmetry": 0.0}}}, "structure": {"cell": {"a": 3.287, "c": 24.914}, "sites": [["Hf", "4e", 0, 0, 0.1563], ["Hf", "4f", "1/3", "2/3", 0.0519], ["Al", "2c", "1/3", "2/3", 0.25], ["C", "2a", 0, 0, 0], ["C", "4f", "1/3", "2/3", 0.6097]], "relaxed_in": "r²SCAN", "starting_structure": "a calculated one from the Open Quantum Materials Database"}, "ground_state": {"method": "r²SCAN", "program": "dft", "energy_above_hull_meV_per_atom": 0, "magnetic_order": "none"}, "notes_on_the_results": {"notes": ["By Löwdin's projections, Al's p orbital along the axis of Vzz holds 1.04 electrons, and the two across it 0.66 each on average. These counts move charge from anions to cations, so they compare only between sites with like neighbours, and to about 0.03 electron. In our tests such counts followed large changes of a gradient, but not always those of about 10%.", "At Hf1, Hf2, C1 and C2, a coarser mesh of k-points may change the gradient by up to a quarter, or by 0.04 × 10²¹ V/m² where it is small."]}, "run_times": {"this_property": ["r²SCAN single point with electric field gradients (16 atoms, 1,083 k-points): 14 s on 16 vCPUs (AMD EPYC).", "r²SCAN single point with electric field gradients (16 atoms, 450 k-points): 35 s on 4 vCPUs (AMD EPYC).", "r²SCAN single point (16 atoms, 450 k-points): 48 s on 4 vCPUs (AMD EPYC).", "Together these used 9.3 vCPU-minutes."]}}